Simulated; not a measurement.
{"formula": "CuCrSnSe4", "space_group": "Imma", "property": "refractive index and optical absorption", "method": {"name": "r²SCAN by independent particles, moved to HSE06's gap, without excitons, local fields, phonons or spin–orbit coupling", "program": "dft", "known_error": "We have no test on magnets, and in our tests on 54 other crystals with direct gaps over 1.2 eV, it missed the refractive index measured below the gap by 3% on average."}, "notes": ["Spin–orbit coupling, which is left out, narrows the band gap by an estimated 0.06 eV, and may move the onsets by as much.", "HSE06 can open a false gap in a magnetic chalcogenide, pnictide or intermetallic compound of V, Cr, Fe, Co or Ni that is really a metal, or make a real gap far too wide: in one of our tests three times the measured one.", "The onsets share the error of HSE06's gap. In our tests on 44 magnetic insulators of 3d metals, HSE06 missed the measured gap, mostly an edge of absorption, by 0.7 eV on average, and was usually too wide.", "The remaining notes are on the crystal's structure and ground state.", "r²SCAN can choose the wrong magnetic order, or give one to a crystal that really has none."], "caution": "Some of these results are doubtful; see the notes after them.", "structure": {"cell": {"a": 7.544, "b": 7.666, "c": 10.693}, "sites": [["Cu", "4e", 0, 0.25, 0.6333], ["Cr", "4c", 0.25, 0.25, 0.25], ["Sn", "4a", 0, 0, 0], ["Se", "8h", 0, 0.0213, 0.2509], ["Se", "8i", 0.2475, 0.25, 0.4891]], "relaxed_in": "r²SCAN", "starting_structure": "a calculated one from the Materials Project"}, "values": {"refractive_index_at_long_wavelengths": 3.48, "electronic_permittivity": 12.1, "refractive_index_at_589_nm": 3.91, "refractive_index_at_589_nm_by_polarisation": {"along a": 3.88, "along b": 3.91, "along c": 3.94}, "birefringence_at_long_wavelengths": 0.194, "birefringence_at_589_nm": 0.065, "abbe_number": null, "onset_of_direct_absorption_at_1_per_μm_eV": 0.68, "onset_above_band_gap_eV": 0.12, "onset_of_direct_absorption_at_10_per_μm_eV": 1.76, "direct_absorption_at_589_nm_per_μm": 23, "efficiency_of_an_ideal_solar_cell_0.5_μm_thick_by_direct_absorption_percent": 16.0}, "ground_state": {"method": "r²SCAN", "program": "dft", "energy_above_hull_meV_per_atom": 0, "magnetic_order": "antiferromagnetic"}, "notes_on_the_results": {"notes": ["Every transition is moved up by 0.36 eV, which makes the least direct gap 0.56 eV, as in HSE06. That is also its band gap.", "The transition across r²SCAN's least direct gap is forbidden or nearly so: its Kane energy 2|p|²/m is under 0.01 eV. The first transition at that point whose mean Kane energy is 1 eV or more lies 0.20 eV higher.", "Some polarisation reaches 1 per μm at 0.65 eV, and at 0.79 eV all of them do, a spread of 0.14 eV. By axis, it is first reached at 0.65 eV along a, 0.79 eV along b and 0.70 eV along c.", "Up to 8 eV, the mean ε₂, smoothed, has peaks of 10 at 2.5 eV, 10 at 3.4 eV and 9.5 at 4.6 eV.", "Light of 589 nm lies above the direct gap, so the index there is the real part of a complex one, which we haven't tested and which can change fast with the wavelength. The mean index doesn't rise from 656 nm to 486, where it is 3.98 and 3.42, so it has no Abbe number.", "Sunlight (AM1.5G) offers 64.4 mA/cm² above the band gap of 0.56 eV, of which a film 500 nm thick on a mirror, with no reflection at its front, absorbs 59.7. With only the radiative loss of a perfect absorber with that gap, a film's efficiency would be 16.0%. That is as uncertain as the absorption near the edge.", "The shift exceeds the gap that it corrects, so the strength of the absorption near the edge is uncertain. Where that absorption is strong, the index is uncertain too, even at long wavelengths. In a magnet one shift for all transitions is crude, and those within an ion's own shell, which colour many such crystals, are missing.", "The remaining notes are on the crystal's structure and ground state.", "The ground state's band edges weren't searched for again with spin–orbit coupling, so its gap with that may be too wide.", "Calculated moments can open a gap as narrow as this crystal's in one that is really a metal, as r²SCAN's do in TaSe₂, though a real gap may also be wider."]}, "run_times": {"this_property": ["HSE06 single point with band energies, 2 runs (28 atoms, 18 k-points, spin-polarised): 93 s (bands at 4 k-points) and 1.9 min (bands at 7 k-points) on 32 vCPUs (AMD EPYC).", "PBEsol+U single point, 6 runs (28 atoms, 4 k-points, spin-polarised): 19 to 28 s each on 4 vCPUs (AMD EPYC), summing to 2.3 min.", "PBEsol+U search for the lowest filling of the orbitals (28 atoms, 4 k-points, spin-polarised, light settings): 27 s on 4 vCPUs (AMD EPYC).", "HSE06 single point with band energies (28 atoms, 18 k-points, bands at 4 k-points, spin-polarised): 11 min on 32 vCPUs (AMD EPYC).", "r²SCAN single point with independent-particle optics, 2 runs (28 atoms, 150 k-points, spin-polarised): 2.2 min (1 k-point for the optics, 55 empty bands) and 83 min (136 empty bands) on 16 vCPUs (AMD EPYC).", "Together these used 31 vCPU-hours."]}}